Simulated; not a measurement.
{"formula": "LiGaW2O8", "space_group": "P2/c", "property": "lattice thermal conductivity", "of": {"temperature_K": 600}, "method": {"name": "the phonons' Boltzmann equation with three-phonon, four-phonon and isotope scattering, and wave-like tunnelling between branches, on forces from r²SCAN", "program": "The DFT code, phono3py 4.13 and FourPhonon 1.3, with our own scripts for the force constants", "known_error": "In our tests near 300 K, some in PBEsol, crystals that were too anharmonic for this method or had imaginary modes came out at 0.3 to 4 times the measured value."}, "notes": ["The crystal is taken as perfectly ordered, and any mixing of its elements on one kind of site, as in a solid solution, would usually lower the conductivity, and greatly if their masses differ widely.", "Wavevectors q are in the reciprocal axes of the conventional cell.", "The values leave out spin–orbit coupling.", "The remaining notes are on the crystal's structure and ground state.", "A real form can lie above another if it is made at high pressure or temperature. DFT can also misrank two forms, as r²SCAN puts rutile above anatase, and hcp Co above bcc.", "In a wide-gap oxide of Ti, V, Nb, Ta, Mo or W, the gap in r²SCAN is typically 0 to 15% below the measured edge of absorption, by our tests."], "caution": "Some of these results are doubtful; see the notes after them.", "structure": {"cell": {"a": 9.3, "b": 5.665, "c": 4.884, "beta": 90.41}, "sites": [["Li", "2e", 0, 0.16, 0.25], ["Ga", "2f", 0.5, 0.1681, 0.25], ["W", "4g", 0.2498, 0.316, 0.7429], ["O", "4g", 0.1278, 0.1203, 0.6007], ["O", "4g", 0.1524, 0.4005, 0.0589], ["O", "4g", 0.3698, 0.3799, 0.426], ["O", "4g", 0.3861, 0.1186, 0.9105]], "relaxed_in": "r²SCAN", "starting_structure": "a calculated one from the Materials Project"}, "values": {"conductivity_W_per_m_K": null}, "ground_state": {"method": "r²SCAN", "program": "dft", "energy_above_hull_meV_per_atom": 7, "magnetic_order": "none"}, "notes_on_the_results": {"notes": ["The conductivity isn't settled, since at 600 K the calculated widths of its phonons are on average 8.0% of their frequencies, and we trust this perturbation theory only up to 8%. Without four-phonon scattering, whose calculated rates are unsure once they are so high, the mean width would be 4.2%. The fitted force constants give no imaginary phonon.", "The solution itself came to 1.97 W/(m K), as a mean over directions. That and the figures below may be far off, and count as no values. In our tests, crystals that were too anharmonic mostly came out at 0.4 to 0.9 times their measured conductivities, but CuI at 4 times. The force constants were fitted to the forces in 70 randomly displaced supercells, with Born charges found by perturbation theory with r²SCAN.", "By direction, the solution came to 1.21 W/(m K) along a, 1.69 along b and 3.01 along c.", "The heat capacity is 3.51 MJ/(m³ K). In displacements as large as classical thermal motion's, the cubic forces are 18% of the harmonic ones. The strongest bonds set that figure, which says little of a loosely held atom. Over all the modes, most of which carry little heat, the phonons' widths are on average 8.0% of their frequencies, and would be 4.2% without four-phonon scattering. Four-phonon collisions make 11% of the scattering of those that carry the heat.", "Half of the heat is carried by phonons below 67 cm⁻¹, and nine tenths below 363, in a spectrum that reaches 997 and whose widest gap runs from 846 to 936. Half is carried by free paths of over 6.4 nm, in modes that hold 1.2% of the heat capacity. Half is carried by phonons that are faster than 2.4 km/s, and half by those that live longer than 2.6 ps. These medians follow whichever modes still carry the heat, so more scattering can raise them. Those figures are of the mean over directions. In the worst one, half of the heat is carried by modes that hold 0.31% of the heat capacity, and the carriers' velocities have a median component that way of 1.4 km/s, and their lifetimes a median of 4.0 ps. In the best, those are 0.98%, 2.0 km/s and 2.6 ps.", "By frequency, in steps of 100 cm⁻¹ from zero, the shares of the heat are 73, 13, 3, 3, 2, 1 and 2%, with 4% above 700. By branch, counted from the lowest at each wavevector, the first 6 carry 22, 24, 21, 4, 3 and 2%, and the other 66 together 24%.", "These are the 8 modes with the largest shares of the heat on this mesh of 245 wavevectors, each with its number of equivalent wavevectors, its frequency, speed and lifetime, and their joint share: branch 3 at q = (0, 0, 1/7), ×2, 56 cm⁻¹, 5.3 km/s, 6.3 ps, 4.0%; branch 3 at q = (0, 1/7, 0), ×2, 42 cm⁻¹, 4.8 km/s, 6.4 ps, 2.7%; branch 3 at q = (0, 1/7, 1/7), ×4, 68 cm⁻¹, 4.4 km/s, 3.4 ps, 2.3%; branch 1 at q = (1/5, 1/7, 0), ×4, 28 cm⁻¹, 2.6 km/s, 11 ps, 2.2%; branch 2 at q = (0, 1/7, 0), ×2, 25 cm⁻¹, 2.9 km/s, 13 ps, 2.0%; branch 2 at q = (0, 0, 1/7), ×2, 32 cm⁻¹, 3.3 km/s, 8.3 ps, 2.0%; branch 2 at q = (0, 1/7, 1/7), ×4, 39 cm⁻¹, 2.9 km/s, 6.5 ps, 1.9%; branch 3 at q = (1/5, 0, 0), ×2, 33 cm⁻¹, 4.3 km/s, 6.4 ps, 1.7%. The modes nearest Γ also stand for the longer waves that the mesh misses, so their shares, and those of the lowest frequencies, depend on the mesh.", "It would be 10% higher without four-phonon scattering, the same with one isotope of each element, and the same by relaxation times, which treat every collision as resisting the flow. Tunnelling between modes gives 34% of it, or 0.67 W/(m K), which is left out of the shares of the heat above. Our own correction for the longest sound waves, which phono3py's mesh samples poorly, gives 9% of the conductivity. In grains of 100 nm, whose walls scatter every phonon, it is 1.84 W/(m K), or 93% as much. That includes 0.67 W/(m K) of tunnelling, which was calculated again with the walls' scattering added to the modes' widths. Of the heat in those grains, tunnelling aside, half is carried below 70 cm⁻¹ and nine tenths below 389, and the lowest three branches carry 63%. With tunnelling, the conductivity within such a grain is 1.14 W/(m K) along a, 1.58 along b and 2.79 along c. Tunnelling isn't calculated again for the mean values without four-phonon scattering and with one isotope of each element, but is held at 0.67 W/(m K).", "By the fitted force constants, the lowest optical mode at Γ is 70 cm⁻¹, moving the atoms mostly along b, with 74% of its kinetic energy on W and 24% on O; and the lowest mode of the waves that double the cell, at q = (1/2, 0, 0), is 35 cm⁻¹, moving the atoms mostly along c, with 66% of its kinetic energy on W, 20% on O and 14% on Ga. Under 40 cm⁻¹ the fit can be off by tens of cm⁻¹, and can hide a weak instability. A mode can be low because its atoms are heavy, so these shares needn't show which atom is held most loosely.", "At 600 K its phonons are strongly damped. Heat then also shifts their frequencies, which is left out, and can change the value by a third or more.", "A separate calculation of its harmonic spectrum, by frozen waves, found no imaginary mode at its own wavevectors.", "The remaining notes are on the crystal's structure and ground state.", "The crystal lies 7 meV per atom above another structure of this formula, one built by analogy with a form of LiInW₂O₈, in space group C2/c."]}, "run_times": {"this_property": ["Drawing of randomly displaced supercells: 4 s on 4 vCPUs (AMD EPYC).", "r²SCAN single point, 74 runs: from 8 s (120 atoms, 2 k-points) to 22 s (120 atoms, 4 k-points) on 16 vCPUs, summing to 17 min.", "r²SCAN DFPT permittivity and Born charges with their ground state (24 atoms, 36 k-points, further k-points of its own for the field's response): 14 s on 16 vCPUs (AMD EPYC).", "phono3py and FourPhonon, phonon Boltzmann transport with three-phonon scattering and randomly sampled four-phonon processes, after a fit of force constants to given forces (24 atoms, 245 three-phonon q-points): 6.5 min on 16 vCPUs (Intel Xeon).", "Together these used 6.4 vCPU-hours."]}}